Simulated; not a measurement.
{"formula": "GeB4O7", "space_group": "Pmn2_1", "property": "spin–orbit splittings at the band edges", "method": {"name": "r²SCAN with spin–orbit coupling", "program": "dft", "known_error": "In our tests on 11 semiconductors with no atom heavier than tellurium, r²SCAN's split-off energies were typically 5% under the measured ones (in Carrier and Wei, arXiv:cond-mat/0403409), while its gaps are usually too narrow, and its spin splittings have had only one test against measurement (Sakano et al., arXiv:1205.3005)."}, "notes": ["The bands, and so the gap, were made self-consistent with spin–orbit coupling, with no atom moved.", "Coordinates of k are in the reciprocal axes of the conventional cell.", "The remaining notes are on the crystal's structure and ground state.", "The gap in r²SCAN is typically 20 to 30% too narrow, by our tests."], "values": {"r²SCAN_gap_without_the_coupling_eV": 4.74, "r²SCAN_gap_with_the_coupling_eV": 4.73, "valence_top_at": "zone-boundary point k = (0, 0.5, 0)", "conduction_bottom_at": "Γ", "valence_spin_splitting_meV": 0, "valence_spin_splitting_coefficient_α_eV_Å": "under 0.05", "conduction_spin_splitting_meV": 0, "conduction_spin_splitting_coefficient_α_eV_Å": "under 0.05"}, "structure": {"cell": {"a": 10.705, "b": 4.404, "c": 4.212}, "sites": [["Ge", "2a", 0, 0.1745, 0], ["B", "4b", 0.1227, 0.6724, 0.3801], ["B", "4b", 0.2496, 0.8264, 0.8468], ["O", "2a", 0, 0.7861, 0.2727], ["O", "4b", 0.135, 0.3509, 0.2941], ["O", "4b", 0.1413, 0.7128, 0.7086], ["O", "4b", 0.2215, 0.8655, 0.2027]], "relaxed_in": "r²SCAN", "starting_structure": "a calculated one from the Alexandria database"}, "ground_state": {"method": "r²SCAN", "program": "dft", "energy_above_hull_meV_per_atom": 33, "magnetic_order": "none"}, "notes_on_the_results": {"notes": ["Without the coupling, neither edge is a threefold level that lies clear of the other bands, so no split-off energy is given.", "Spins at the valence edge: the band's two branches lie within 1 meV of each other. Near the zone-boundary point k = (0, 0.5, 0) they have no splitting that is linear in k, or one with a coefficient under 0.05 eV Å. The fit gives about 0.016, which is too small to be resolved here.", "Spins at the conduction edge: the band's two branches lie within 1 meV of each other. Near Γ they have no splitting that is linear in k, or one with a coefficient under 0.05 eV Å. The fit gives about 0.022, which is too small to be resolved here."]}, "run_times": {"this_property": ["r²SCAN+SOC single point with band energies (24 atoms, 60 k-points, with a search for the band edges over many further k-points): 48 s on 16 vCPUs (AMD EPYC)."]}}